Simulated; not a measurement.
{"formula": "Ca2AgGe3", "space_group": "Fmmm", "property": "electric field gradients and quadrupole couplings", "method": {"name": "r²SCAN", "program": "dft", "known_error": "In our tests on 74 crystals, 83 quadrupole couplings of various elements lay typically 10% from the measured ones, and within 25% four times in five, though small ones can be far off."}, "notes": ["The gradients are for atoms at rest. Vzz is the tensor's principal value of largest size. A coupling is the size of eQVzz/h, for the isotope's tabulated quadrupole moment Q (Stone, IAEA, INDC(NDS)-0833, 2021). A site's number counts its element's sites in the structure's order."], "caution": "Some of these results are doubtful; see the notes after them.", "values": {"sites": {"Ca1": {"Vzz_1e21_V_per_m2": 0.29, "asymmetry": 0.77, "Vzz_axis": "along a", "isotope": "43Ca", "quadrupole_coupling_size_MHz": 0.288, "highest_NQR_line_MHz": 0.058}, "Ca2": {"Vzz_1e21_V_per_m2": 0.41, "asymmetry": 0.09, "Vzz_axis": "along a", "isotope": "43Ca", "quadrupole_coupling_size_MHz": 0.402, "highest_NQR_line_MHz": 0.086}, "Ag": {"Vzz_1e21_V_per_m2": 11.0, "asymmetry": 0.04}, "Ge1": {"Vzz_1e21_V_per_m2": 6.11, "asymmetry": 0.59, "isotope": "73Ge", "quadrupole_coupling_size_MHz": 29.0, "highest_NQR_line_MHz": 4.68}, "Ge2": {"Vzz_1e21_V_per_m2": 5.33, "asymmetry": 0.19, "isotope": "73Ge", "quadrupole_coupling_size_MHz": 25.3, "highest_NQR_line_MHz": 4.2}}}, "structure": {"cell": {"a": 8.656, "b": 8.544, "c": 14.774}, "sites": [["Ca", "8f", 0.25, 0.25, 0.25], ["Ca", "8g", 0.2461, 0, 0], ["Ag", "8i", 0, 0, 0.3334], ["Ge", "8i", 0, 0, 0.1641], ["Ge", "16m", 0, 0.2475, 0.0819]], "relaxed_in": "r²SCAN", "starting_structure": "a calculated one from the Open Quantum Materials Database"}, "ground_state": {"method": "r²SCAN", "program": "dft", "energy_above_hull_meV_per_atom": 1, "magnetic_order": "none"}, "notes_on_the_results": {"notes": ["At Ag, Ge1 and Ge2, a coarser mesh of k-points may change the gradient by up to a quarter, or by 0.04 × 10²¹ V/m² where it is small."]}, "run_times": {"this_property": ["r²SCAN single point with electric field gradients, 2 runs (12 atoms): 14 s (768 k-points) and 16 s (360 k-points) on 16 vCPUs."]}}